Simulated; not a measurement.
{"formula": "SrLa5Sb6", "space_group": "C2/m", "property": "orbital make-up of the electronic states", "method": {"name": "r²SCAN+rVV10, with Löwdin's projections of the states", "program": "our DFT code", "known_error": "In our tests on 61 crystals, our DFT code and VASP agreed within 0.05 eV on a centre and 1 point on a share nine times in ten, but another choice of orbitals often changes a share by 10 to 60% of itself, and typically moves a centre by 0.1 eV, or by 0.3 for an early metal's d and 0.7 for a metal's p."}, "notes": ["Our DFT code projects the states on free atoms' orbitals, made orthogonal by Löwdin's method, and our own script averages over energy, so counts and shares are approximate.", "A shell's centre is the mean energy of the middle 80% of its filled states, over all its element's atoms, and its marks are the means around their 10% and 90% points. Its count includes its share of the bonds, so a formally empty shell has one too.", "Energies are from the Fermi level, and states are counted down to −12 eV, or −17 for La 5d, Sb 5s and Sb 5p. A shell may have gaps between its marks, so its centre is a mean and needn't be a level. Weight in a distant band can pull a mark far out, and the centre too.", "Densities of states are of both spins, and are converged to about 5%, except beside narrow peaks and in dips. Those at the Fermi level are averaged over about 0.1 eV, so beside a steep edge they take in its tail.", "The rest of the states lies in shells that aren't named, such as most elements' outer s, or in no orbital, as between the atoms. Most metals' empty p shells aren't projected on, so their neighbours' counts and shares take in part of that weight.", "The empty d shell of Sr is projected on for the shares, and not for the counts.", "The d shells of Sr and La are wide enough to take in part of the neighbours' states, so their weight in the filled states and at the Fermi level can be too high.", "The f shell of La is empty in the free atom, so its count is mixed in from other states, and its weight in the filled states and at the Fermi level depends much on the projection.", "These states are calculated without spin–orbit coupling, which would split Sb 5p."], "values": {"filled_shells": {"La 5d": {"electrons_per_atom": 2.0, "centre_eV": null, "lower_mark_eV": null, "upper_mark_eV": -0.5}, "La 4f": {"electrons_per_atom": 0.1, "centre_eV": -0.69, "lower_mark_eV": -3.3, "upper_mark_eV": -0.1}, "Sb 5s": {"electrons_per_atom": 1.6, "centre_eV": -8.0, "lower_mark_eV": -8.4, "upper_mark_eV": -7.7}, "Sb 5p": {"electrons_per_atom": 4.0, "centre_eV": -1.16, "lower_mark_eV": -2.2, "upper_mark_eV": -0.3}}, "states_at_the_fermi_level_per_eV_per_atom": 0.43, "mean_states_per_eV_per_atom_in_ranges_from_the_fermi_level": {"−1.5 to 0 eV": 1.39, "−0.3 to 0 eV": 0.86, "0 to 0.3 eV": 0.23, "0 to 1.5 eV": 0.15}, "shares_at_the_fermi_level_percent": {"Sb 5p": 70, "La 5d": 15, "La 4f": 9, "Sr 4d": 4, "the rest": 2}, "states_at_the_fermi_level_per_eV_per_atom_of_its_element": {"Sr 4d": 0.19, "La 5d": 0.16, "La 4f": 0.088, "Sb 5s": 0.002, "Sb 5p": 0.6}}, "structure": {"cell": {"a": 8.03, "b": 13.907, "c": 8.025, "beta": 109.47}, "sites": [["Sr", "2a", 0, 0, 0], ["La", "2d", 0, 0.5, 0.5], ["La", "4g", 0, 0.3328, 0], ["La", "4h", 0, 0.1647, 0.5], ["Sb", "4i", 0.2558, 0, 0.7474], ["Sb", "8j", 0.2453, 0.33, 0.7466]], "relaxed_in": "r²SCAN+rVV10", "starting_structure": "a calculated one from the Alexandria database"}, "ground_state": {"method": "r²SCAN+rVV10", "program": "our DFT code", "energy_above_hull_meV_per_atom": 38, "magnetic_order": "none"}, "notes_on_the_results": {"notes": ["Part of La 5d lies far down, among the s bands, which pull its lower mark down to −6.8 eV, and can pull its centre too, which comes out at −1.63 eV, so neither is given as a value.", "Within 1.5 eV of the Fermi level the density of states, per eV and atom and averaged over about 0.1 eV, is highest (2.64) at −1.15 eV. It stays above half of that from −1.33 to −0.68 eV. Within 1.5 eV of the Fermi level it is lowest (0.019) at +0.60 eV."]}, "run_times": {"this_property": ["Our DFT code, r²SCAN+rVV10 single point with density of states, 2 runs (12 atoms, 180 k-points, 900-point k-mesh for the density of states): 79 to 91 s each on 16 vCPUs (AMD EPYC).", "Of these, the runs added for the analysis of the shells (methods run: r²SCAN+rVV10) used 21 vCPU-minutes.", "Of these, the runs added for the analysis of the Fermi level (methods run: r²SCAN+rVV10) used 24 vCPU-minutes.", "A calculation may also rest on runs that weren't added for it."]}}